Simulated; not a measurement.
{"formula": "Ag4Zn3Ga", "space_group": "P4/mmm", "property": "Bader charges", "method": {"name": "r²SCAN, with Bader's analysis of the density", "program": "our DFT code", "known_error": "In our tests on over 100 crystals, our DFT code's and VASP's mean charges of an element differed by 0.01 e in the median, and by about 0.3 e at most, in perchlorates, where our DFT code's match a calculation with all the electrons."}, "notes": ["A Bader charge is not an oxidation state: in a salt it's usually smaller, and in an alloy it also counts how the atoms share the space.", "Our own script averages the atoms' charges, and gives any maximum of the density on a bond between two like atoms of a non-metal or metalloid to those atoms.", "Electrons between the atoms, as in an electride, count as an atom's unless the density has a maximum there."], "structure": {"cell": {"a": 3.074, "c": 13.43}, "sites": [["Ag", "2g", 0, 0, 0.1222], ["Ag", "2g", 0, 0, 0.3662], ["Zn", "1c", 0.5, 0.5, 0], ["Zn", "2h", 0.5, 0.5, 0.2427], ["Ga", "1d", 0.5, 0.5, 0.5]], "relaxed_in": "r²SCAN", "starting_structure": "a calculated one from the Alexandria database"}, "values": {"mean_charges_e": {"Ag": -0.28, "Zn": 0.31, "Ga": 0.18}, "mean_basin_volumes_Å3": {"Ag": 17.9, "Zn": 13.2, "Ga": 15.9}}, "ground_state": {"method": "r²SCAN", "program": "our DFT code", "energy_above_hull_meV_per_atom": 44, "magnetic_order": "none"}, "run_times": {"this_property": ["Our DFT code, r²SCAN single point with Bader charges (8 atoms, 676 k-points): 25 s on 4 vCPUs (AMD EPYC)."]}}